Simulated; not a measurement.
{"material": "amorphous La₀.₇Nb₀.₃O₁.₈ on monolayer MoS₂", "family": "amorphous insulators on monolayer channels", "design": {"channel": "MoS2", "host": "La", "guest": "Nb", "share": 0.3, "nitrogen": 0}, "what": "one periodic stack of amorphous La₀.₇Nb₀.₃O₁.₈ and monolayer MoS₂, with two interfaces", "formula": "La25Mo12Nb11H8O69S24", "method": "A stack is periodic, with one perfect trigonal prismatic sheet of 12 formula units between the two faces of a film of the insulator. The film was melted and quenched alone by the learned potential PET-MAD, with every mass set to 25 u, and four hydrogens on each face, which extra anions balance (two H₂O in an oxide). Restraints kept it within 21 Å, the anions apart, and each hydrogen on an anion near its face. That potential, with D3's dispersion, laid the sheet on the film and set the stack's height. Then r²SCAN+rVV10 relaxed its atoms for up to about eight steps at Γ, and r²SCAN at one other k-point lined up the sheet and the film's middle by the potentials at their atoms. The insulator's edges are medians over 6 cells of the glass alone, which PET-MAD quenched and r²SCAN relaxed. They are from PBE0 with 1/ε∞ of exact exchange, in one snapshot of PET-MAD's zero-point and 300 K vibrations. The sheet is cut from the 2H crystal, as r²SCAN+rVV10 relaxes that. Its edges are the free sheet's in HSE06, each moved as spin–orbit coupling moves r²SCAN's. The code is our DFT code, but for the crystal, the spin–orbit shifts and the glass's ε∞, which are VASP's.", "check_against_measurements": {"summary": "This method failed its check, against 20 barriers for holes by photoemission on MoS₂ and WS₂ of one or more layers. A change of insulator was 1.31 eV off (root mean square), where 0.5 was allowed and predicting no change gives 1.28. The values were 1.0 eV off, and the worst, one each of TiO₂ and ZnO, 2.5 eV. Three changes of channel on silica were 0.95 eV off, against 0.57. Six conduction edges by internal photoemission were from 0.4 eV too low to 1.4 eV too high. These figures are from before hydrogen was tethered to the anions in the melt. The channel's gap, which the barrier for electrons subtracts, is unchecked, as are the density, the permittivity and the bonds.", "properties": {}}, "caveats": ["The barriers rest on the dipoles of the film's faces, which the potential and the assumed amount of hydrogen set, and the standard errors leave that out. The potential feels no long-range field, and nothing keeps a film unpolarised. So a stack's barriers are for the film's middle, between faces whose own can differ by 2 eV. An insulator that is grown on a sheet may meet it quite differently, and its screening of the sheet's gap isn't included.", "A stack has a gap if r²SCAN gives it over 0.3 eV at its one k-point. The others are averaged in, and the mean is unsound if they are the majority.", "By our own rule, a cell is partly crystallised if its cations' strongest Bragg peak is over half a perfect crystal's. Glassy ones have 0.15 to 0.4 of it, and some lie between.", "The hybrid's gaps of these glasses can miss those of real films by about 2 eV either way. Silica's is 9.9 eV against a measured 8.9 (Afanas'ev and Stesmans, 2000).", "The quick quench leaves defects in some films, such as molecules of water, or silicon with under four anions."], "this_stack": {"electron_barrier_ev": 3.102, "hole_barrier_ev": 0.189, "r2scan_gap_at_one_k_point_ev": 1.337}, "mean_of_all_stacks": {"electron_barrier_ev": 3.017, "hole_barrier_ev": 0.274, "percent_with_a_gap": 100.0}, "partly_crystallised": false, "strongest_bragg_peak_of_the_cations": 0.266, "closest_pair_across_without_hydrogen": {"atoms": "S–O", "angstrom": 2.92}, "hydrogens_on_no_anion": 0, "oxygens_with_two_or_more_hydrogens": 0, "quench_ps": 15.6, "structure_from_learned_potential": {"lattice_angstrom": [[11.0, 0.0, 0.0], [-5.5, 9.526, 0.0], [0.0, 0.0, 24.397]], "sites_fractional": [["Mo", 0.1767, 0.6633, 0.0475], ["S", 0.8402, 0.3296, 0.9841], ["S", 0.8433, 0.3297, 0.1103], ["Mo", 0.3443, 0.9978, 0.0468], ["S", 0.0099, 0.6628, 0.9832], ["S", 0.0096, 0.6647, 0.1106], ["Mo", 0.1785, 0.1658, 0.0458], ["S", 0.842, 0.8303, 0.983], ["S", 0.8437, 0.8298, 0.1109], ["Mo", 0.3437, 0.4965, 0.0468], ["S", 0.0084, 0.1607, 0.9842], ["S", 0.0114, 0.164, 0.1104], ["Mo", 0.5103, 0.8286, 0.0488], ["S", 0.1776, 0.4986, 0.9835], ["S", 0.1766, 0.4964, 0.1107], ["Mo", 0.5094, 0.3313, 0.0467], ["S", 0.178, 0.9977, 0.9821], ["S", 0.177, 0.9999, 0.1083], ["Mo", 0.6762, 0.6633, 0.047], ["S", 0.3442, 0.3322, 0.9822], ["S", 0.343, 0.3306, 0.1102], ["Mo", 0.8427, 0.9952, 0.0479], ["S", 0.5103, 0.6643, 0.9835], ["S", 0.5096, 0.6616, 0.1114], ["Mo", 0.6754, 0.1621, 0.0477], ["S", 0.3457, 0.8299, 0.9849], ["S", 0.3428, 0.8307, 0.1114], ["Mo", 0.8411, 0.4969, 0.0472], ["S", 0.511, 0.1638, 0.9834], ["S", 0.5094, 0.1646, 0.1108], ["Mo", 0.0094, 0.8309, 0.0461], ["S", 0.6759, 0.4976, 0.9829], ["S", 0.675, 0.4972, 0.1108], ["Mo", 0.0098, 0.3299, 0.0468], ["S", 0.6754, 0.9938, 0.9851], ["S", 0.6769, 0.9966, 0.1121], ["O", 0.25, 0.0463, 0.398], ["O", 0.8297, 0.7019, 0.6314], ["Nb", 0.8126, 0.8964, 0.4796], ["O", 0.9859, 0.6123, 0.5691], ["O", 0.8334, 0.443, 0.7002], ["O", 0.0432, 0.4335, 0.5067], ["Nb", 0.6615, 0.4264, 0.2734], ["La", 0.6402, 0.4681, 0.6765], ["O", 0.8028, 0.719, 0.5249], ["O", 0.111, 0.2432, 0.676], ["O", 0.7256, 0.3199, 0.3115], ["La", 0.3997, 0.0558, 0.4692], ["La", 0.6262, 0.0191, 0.5935], ["O", 0.6714, 0.7774, 0.4306], ["Nb", 0.891, 0.6832, 0.8141], ["La", 0.4389, 0.7072, 0.4704], ["O", 0.5488, 0.5891, 0.7299], ["O", 0.2443, 0.8788, 0.7271], ["O", 0.4828, 0.9201, 0.4179], ["O", 0.0139, 0.9339, 0.3295], ["O", 0.5399, 0.6027, 0.6065], ["La", 0.77, 0.3588, 0.5228], ["O", 0.8572, 0.7277, 0.7449], ["O", 0.3003, 0.7146, 0.5476], ["O", 0.6555, 0.0949, 0.7121], ["La", 0.6922, 0.0875, 0.3732], ["O", 0.1374, 0.1655, 0.8314], ["O", 0.5889, 0.2454, 0.4077], ["O", 0.5947, 0.1216, 0.5226], ["O", 0.4295, 0.4953, 0.5011], ["La", 0.1037, 0.4301, 0.3979], ["Nb", 0.0018, 0.7979, 0.5561], ["Nb", 0.7568, 0.4211, 0.3896], ["Nb", 0.0744, 0.0978, 0.3762], ["La", 0.2578, 0.1079, 0.6477], ["Nb", 0.4411, 0.9496, 0.7145], ["O", 0.1503, 0.2466, 0.4391], ["O", 0.2079, 0.6659, 0.4178], ["La", 0.0139, 0.6702, 0.263], ["Nb", 0.4435, 0.3771, 0.554], ["O", 0.4882, 0.302, 0.2494], ["O", 0.4669, 0.0044, 0.7925], ["O", 0.7011, 0.1061, 0.8662], ["O", 0.961, 0.9244, 0.4321], ["La", 0.3783, 0.7625, 0.3381], ["O", 0.4746, 0.2901, 0.4924], ["La", 0.9033, 0.2841, 0.6805], ["Nb", 0.7132, 0.7532, 0.592], ["O", 0.7236, 0.5355, 0.8391], ["La", 0.1465, 0.505, 0.825], ["O", 0.2067, 0.1071, 0.7381], ["O", 0.2501, 0.8063, 0.8613], ["O", 0.8451, 0.2291, 0.5878], ["O", 0.4361, 0.0314, 0.6461], ["La", 0.2951, 0.0599, 0.2968], ["La", 0.0812, 0.7838, 0.406], ["O", 0.9952, 0.3132, 0.879], ["La", 0.0571, 0.2155, 0.5329], ["O", 0.6453, 0.8417, 0.5354], ["O", 0.2173, 0.4353, 0.581], ["O", 0.6862, 0.8531, 0.828], ["La", 0.3296, 0.5065, 0.673], ["O", 0.1529, 0.8992, 0.2267], ["O", 0.1362, 0.8624, 0.5032], ["O", 0.4935, 0.0186, 0.3021], ["O", 0.9501, 0.9592, 0.5509], ["O", 0.9162, 0.0535, 0.7616], ["La", 0.4775, 0.4638, 0.8134], ["O", 0.1054, 0.8736, 0.6197], ["O", 0.1515, 0.5446, 0.2979], ["O", 0.5379, 0.3229, 0.7515], ["La", 0.023, 0.6811, 0.6865], ["O", 0.4556, 0.7918, 0.7043], ["La", 0.4917, 0.8484, 0.8641], ["La", 0.7545, 0.7598, 0.3377], ["O", 0.6296, 0.8628, 0.325], ["O", 0.8609, 0.3321, 0.4095], ["O", 0.9864, 0.8565, 0.8502], ["O", 0.8383, 0.0733, 0.4743], ["O", 0.2642, 0.2027, 0.5571], ["O", 0.4048, 0.3506, 0.6397], ["O", 0.8199, 0.4531, 0.2186], ["La", 0.6633, 0.2484, 0.7932], ["Nb", 0.1413, 0.5542, 0.5673], ["Nb", 0.1087, 0.2085, 0.7552], ["O", 0.7311, 0.8959, 0.6395], ["La", 0.4083, 0.3696, 0.4105], ["La", 0.7037, 0.8383, 0.7349], ["O", 0.0121, 0.6202, 0.7939], ["O", 0.7606, 0.6287, 0.2605], ["O", 0.4572, 0.2291, 0.8534], ["La", 0.2425, 0.0108, 0.8171], ["O", 0.6209, 0.4784, 0.3485], ["O", 0.9396, 0.144, 0.3586], ["O", 0.3671, 0.5509, 0.3916], ["O", 0.1199, 0.546, 0.6493], ["O", 0.9107, 0.5979, 0.3505], ["O", 0.2029, 0.8191, 0.3224], ["O", 0.0028, 0.3225, 0.7667], ["O", 0.3826, 0.6136, 0.8472], ["O", 0.7946, 0.5235, 0.453], ["O", 0.2294, 0.2283, 0.3349], ["O", 0.6233, 0.4035, 0.5793], ["O", 0.2673, 0.4065, 0.7641], ["La", 0.9003, 0.0461, 0.8586], ["H", 0.1362, 0.9304, 0.192], ["H", 0.5471, 0.0438, 0.2686], ["H", 0.1571, 0.477, 0.2746], ["H", 0.8268, 0.3698, 0.2147], ["H", 0.1902, 0.7773, 0.8932], ["H", 0.0091, 0.3269, 0.9179], ["H", 0.7383, 0.1682, 0.8974], ["H", 0.4663, 0.2258, 0.8926]]}, "structure_after_r2scan": {"lattice_angstrom": [[11.0, 0.0, 0.0], [-5.5, 9.526, 0.0], [0.0, 0.0, 24.397]], "sites_fractional": [["Mo", 0.2105, 0.6665, 0.0517], ["S", 0.8747, 0.3336, 0.9887], ["S", 0.8774, 0.333, 0.116], ["Mo", 0.3779, 0.0005, 0.0511], ["S", 0.0433, 0.6665, 0.9878], ["S", 0.0439, 0.6674, 0.1159], ["Mo", 0.212, 0.1671, 0.0509], ["S", 0.8772, 0.8331, 0.9878], ["S", 0.8777, 0.8325, 0.116], ["Mo", 0.3775, 0.5003, 0.0514], ["S", 0.0429, 0.1641, 0.9883], ["S", 0.0454, 0.1669, 0.1157], ["Mo", 0.5445, 0.8321, 0.0526], ["S", 0.2106, 0.5006, 0.9878], ["S", 0.2104, 0.4996, 0.1156], ["Mo", 0.5441, 0.3339, 0.0514], ["S", 0.2115, 0.0003, 0.9866], ["S", 0.2134, 0.0027, 0.1148], ["Mo", 0.7104, 0.6663, 0.0517], ["S", 0.3782, 0.3346, 0.987], ["S", 0.3774, 0.3336, 0.1153], ["Mo", 0.8773, 0.9987, 0.0524], ["S", 0.5446, 0.667, 0.9874], ["S", 0.5438, 0.6651, 0.1163], ["Mo", 0.7104, 0.1664, 0.0522], ["S", 0.3792, 0.8328, 0.9882], ["S", 0.3771, 0.8335, 0.1159], ["Mo", 0.8758, 0.4998, 0.0524], ["S", 0.545, 0.1668, 0.9875], ["S", 0.5436, 0.1671, 0.1157], ["Mo", 0.0452, 0.8348, 0.0515], ["S", 0.7108, 0.5004, 0.9874], ["S", 0.709, 0.5, 0.1157], ["Mo", 0.043, 0.333, 0.0516], ["S", 0.7106, 0.9986, 0.9886], ["S", 0.711, 0.9997, 0.1165], ["O", 0.2263, 0.0368, 0.3919], ["O", 0.8193, 0.698, 0.6327], ["Nb", 0.8037, 0.8964, 0.4807], ["O", 0.978, 0.6154, 0.5666], ["O", 0.8325, 0.4541, 0.7065], ["O", 0.0343, 0.4355, 0.5038], ["Nb", 0.6385, 0.406, 0.2659], ["La", 0.6338, 0.4608, 0.6718], ["O", 0.8009, 0.7191, 0.5215], ["O", 0.103, 0.2631, 0.6754], ["O", 0.7083, 0.3067, 0.3071], ["La", 0.3839, 0.049, 0.4642], ["La", 0.6376, 0.0274, 0.5808], ["O", 0.6733, 0.792, 0.4254], ["Nb", 0.9027, 0.6946, 0.8165], ["La", 0.4301, 0.7021, 0.4667], ["O", 0.5561, 0.5877, 0.7277], ["O", 0.2628, 0.9018, 0.7231], ["O", 0.4656, 0.9113, 0.4127], ["O", 0.9634, 0.9158, 0.3351], ["O", 0.5317, 0.5926, 0.6029], ["La", 0.7665, 0.3657, 0.5175], ["O", 0.8796, 0.7496, 0.7478], ["O", 0.2906, 0.713, 0.543], ["O", 0.6649, 0.1061, 0.7139], ["La", 0.6604, 0.0792, 0.3641], ["O", 0.1468, 0.1783, 0.8282], ["O", 0.5462, 0.2227, 0.3955], ["O", 0.5885, 0.1321, 0.5147], ["O", 0.4092, 0.4873, 0.4989], ["La", 0.073, 0.4247, 0.4013], ["Nb", 0.999, 0.8046, 0.556], ["Nb", 0.7169, 0.4077, 0.3855], ["Nb", 0.0446, 0.0931, 0.3758], ["La", 0.2793, 0.1026, 0.6477], ["Nb", 0.4592, 0.958, 0.7132], ["O", 0.132, 0.2493, 0.4366], ["O", 0.181, 0.6634, 0.4137], ["La", 0.9839, 0.6607, 0.2638], ["Nb", 0.4268, 0.3702, 0.552], ["O", 0.4719, 0.28, 0.2367], ["O", 0.4765, 0.0161, 0.7919], ["O", 0.7131, 0.116, 0.8672], ["O", 0.9717, 0.9536, 0.4407], ["La", 0.3452, 0.7482, 0.3354], ["O", 0.4394, 0.2736, 0.4892], ["La", 0.9011, 0.297, 0.6789], ["Nb", 0.7048, 0.7469, 0.59], ["O", 0.731, 0.5427, 0.8372], ["La", 0.1437, 0.4972, 0.8244], ["O", 0.1882, 0.1017, 0.7318], ["O", 0.2746, 0.8564, 0.8714], ["O", 0.8419, 0.2445, 0.5866], ["O", 0.4542, 0.0285, 0.6413], ["La", 0.2703, 0.0539, 0.2952], ["La", 0.0562, 0.7871, 0.404], ["O", 0.0042, 0.3109, 0.887], ["La", 0.0502, 0.2136, 0.5344], ["O", 0.6283, 0.8251, 0.5319], ["O", 0.2083, 0.437, 0.5797], ["O", 0.6913, 0.8545, 0.826], ["La", 0.3256, 0.509, 0.6696], ["O", 0.0964, 0.8969, 0.2255], ["O", 0.1288, 0.8636, 0.5014], ["O", 0.4625, 0.0037, 0.2941], ["O", 0.9324, 0.9514, 0.5566], ["O", 0.9168, 0.0527, 0.7596], ["La", 0.4795, 0.4682, 0.8087], ["O", 0.1034, 0.8769, 0.6202], ["O", 0.1148, 0.5329, 0.2972], ["O", 0.522, 0.3066, 0.7483], ["La", 0.0263, 0.6922, 0.6871], ["O", 0.4614, 0.7921, 0.7129], ["La", 0.4969, 0.8573, 0.8569], ["La", 0.7056, 0.7321, 0.3316], ["O", 0.5953, 0.8471, 0.317], ["O", 0.8264, 0.3337, 0.4154], ["O", 0.9954, 0.8647, 0.8552], ["O", 0.8213, 0.0706, 0.4878], ["O", 0.2482, 0.1945, 0.5607], ["O", 0.3951, 0.3473, 0.6397], ["O", 0.8121, 0.4333, 0.2166], ["La", 0.6705, 0.2593, 0.7918], ["Nb", 0.1331, 0.5565, 0.5653], ["Nb", 0.1049, 0.2121, 0.7507], ["O", 0.711, 0.8864, 0.6361], ["La", 0.3822, 0.36, 0.4091], ["La", 0.7133, 0.8383, 0.7307], ["O", 0.0307, 0.6366, 0.7995], ["O", 0.733, 0.6067, 0.2513], ["O", 0.4641, 0.2427, 0.8544], ["La", 0.2587, 0.0309, 0.8117], ["O", 0.5821, 0.4547, 0.3367], ["O", 0.9133, 0.1472, 0.3614], ["O", 0.3564, 0.5539, 0.3875], ["O", 0.1168, 0.555, 0.6482], ["O", 0.8726, 0.5906, 0.3513], ["O", 0.1716, 0.8127, 0.3183], ["O", 0.9887, 0.3151, 0.7707], ["O", 0.3788, 0.6176, 0.8486], ["O", 0.702, 0.4905, 0.4469], ["O", 0.1978, 0.2153, 0.3311], ["O", 0.6056, 0.3927, 0.575], ["O", 0.2646, 0.4129, 0.7618], ["La", 0.9079, 0.0489, 0.8545], ["H", 0.0322, 0.9244, 0.2118], ["H", 0.5118, 0.0164, 0.2602], ["H", 0.1172, 0.4604, 0.2758], ["H", 0.8292, 0.3588, 0.2271], ["H", 0.187, 0.8073, 0.891], ["H", 0.0613, 0.3243, 0.9187], ["H", 0.773, 0.1912, 0.892], ["H", 0.473, 0.2401, 0.8937]]}, "definitions": "The barrier for holes is the channel's valence edge less the insulator's, and that for electrons is the insulator's conduction edge less the channel's. By our own rule, the glass's valence edge passes over one filled level for every 20 anions, which in oxides usually puts it 0.2 to 0.7 eV under the highest, and with nitrogen can put it further. Its conduction edge passes over up to as many empty levels that are spread over fewer than ten atoms.", "run_times": ["r²SCAN and HSE06 on the channel in our DFT code, 2 runs (3 to 12 atoms): 8 to 30 s each on 16 vCPUs (AMD EPYC, Intel Xeon).", "melt, quench and vibrations of the glass with PET-MAD, 6 runs (95 atoms): 1,487 to 1,831 s each on 4 vCPUs (AMD EPYC, Intel Xeon).", "r²SCAN relaxation of the glass in our DFT code, 6 runs (95 atoms): 283 to 873 s each on 16 vCPUs (AMD EPYC, Intel Xeon).", "levels of the glass in our DFT code, once with HSE06 and twice with dielectric-dependent PBE0, 6 runs (95 atoms): 254 to 528 s each on 16 vCPUs (AMD EPYC, Intel Xeon).", "melt and quench of the film with PET-MAD, 16 runs (113 atoms): 694 to 1,954 s each on 4 vCPUs (AMD EPYC, Intel Xeon).", "relaxation of the sheet on the film with PET-MAD and D3, 16 runs (149 atoms): 241 to 1,990 s each on 4 vCPUs (AMD EPYC, Intel Xeon).", "r²SCAN+rVV10 relaxation of the stack in our DFT code, 16 runs (149 atoms): 72 to 165 s each on 16 vCPUs (AMD EPYC)."]}